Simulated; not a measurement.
{"formula": "Ba2MgZn3Ga4", "space_group": "P-4m2", "property": "orbital make-up of the electronic states", "method": {"name": "r²SCAN, with Löwdin's projections of the states", "program": "our DFT code", "known_error": "In our tests on 61 crystals, our DFT code and VASP agreed within 0.05 eV on a centre and 1 point on a share nine times in ten, but another choice of orbitals often changes a share by 10 to 60% of itself, and typically moves a centre by 0.1 eV, or by 0.3 for an early metal's d and 0.7 for a metal's p."}, "notes": ["Our DFT code projects the states on free atoms' orbitals, made orthogonal by Löwdin's method, and our own script averages over energy, so counts and shares are approximate.", "A shell's centre is the mean energy of the middle 80% of its filled states, over all its element's atoms, and its marks are the means around their 10% and 90% points. Its count includes its share of the bonds, so a formally empty shell has one too.", "In our tests against measurement (in arXiv:1505.05245 and arXiv:2007.11150), r²SCAN put the d states of Zn and Cd 1.6 to 3.2 eV too high.", "Energies are from the Fermi level, and states are counted down to −17 eV. A shell may have gaps between its marks, so its centre is a mean and needn't be a level. Weight in a distant band can pull a mark far out, and the centre too.", "Densities of states are of both spins, and are converged to about 5%, except beside narrow peaks and in dips. Those at the Fermi level are averaged over about 0.1 eV, so beside a steep edge they take in its tail.", "The rest of the states lies in shells that aren't named, such as most elements' outer s, or in no orbital, as between the atoms. Most metals' empty p shells aren't projected on, so their neighbours' counts and shares take in part of that weight.", "The empty d shell of Ba is projected on for the shares, and not for the counts.", "The d shell of Ba is wide enough to take in part of the neighbours' states, so its weight at the Fermi level can be too high.", "These states are calculated without spin–orbit coupling, which would split Ba 5p."], "structure": {"cell": {"a": 4.529, "c": 11.131}, "sites": [["Ba", "2g", 0, 0.5, 0.2568], ["Mg", "1a", 0, 0, 0], ["Zn", "1b", 0.5, 0.5, 0], ["Zn", "2g", 0, 0.5, 0.6256], ["Ga", "1c", 0.5, 0.5, 0.5], ["Ga", "1d", 0, 0, 0.5], ["Ga", "2g", 0, 0.5, 0.8638]], "relaxed_in": "r²SCAN", "starting_structure": "a calculated one from the Alexandria database"}, "values": {"filled_shells": {"Ba 5p": {"electrons_per_atom": 6.0, "centre_eV": -13.3, "lower_mark_eV": -13.5, "upper_mark_eV": -12.4}, "Zn 3d": {"electrons_per_atom": 10.0, "centre_eV": -7.21, "lower_mark_eV": -7.5, "upper_mark_eV": -6.9}, "Ga 4s": {"electrons_per_atom": 1.6, "centre_eV": -5.84, "lower_mark_eV": -8.2, "upper_mark_eV": -2.3}, "Ga 4p": {"electrons_per_atom": 3.0, "centre_eV": -1.93, "lower_mark_eV": -6.5, "upper_mark_eV": -0.3}}, "states_at_the_fermi_level_per_eV_per_atom": 0.43, "mean_states_per_eV_per_atom_in_ranges_from_the_fermi_level": {"−1.5 to 0 eV": 0.55, "−0.3 to 0 eV": 0.52, "0 to 0.3 eV": 0.4, "0 to 1.5 eV": 0.29}, "shares_at_the_fermi_level_percent": {"Ga 4p": 58, "Ba 5d": 27, "Ga 4s": 4, "Zn 3d": 1, "the rest": 11}, "states_at_the_fermi_level_per_eV_per_atom_of_its_element": {"Ba 5d": 0.58, "Zn 3d": 0.014, "Ga 4s": 0.042, "Ga 4p": 0.62}}, "ground_state": {"method": "r²SCAN", "program": "our DFT code", "energy_above_hull_meV_per_atom": 51, "magnetic_order": "none"}, "notes_on_the_results": {"notes": ["Within 1.5 eV of the Fermi level the density of states, per eV and atom and averaged over about 0.1 eV, is highest (0.78) at −0.60 eV. It stays above half of that from −1.08 to +0.47 eV. Within 1.5 eV of the Fermi level it is lowest (0.11) at +1.20 eV."]}, "run_times": {"this_property": ["Our DFT code, r²SCAN single point with density of states, 2 runs (10 atoms, 256 k-points, 1,350-point k-mesh for the density of states): 35 s each on 16 vCPUs (AMD EPYC).", "Of these, the runs added for the analysis of the shells (methods run: r²SCAN) used 9.3 vCPU-minutes.", "Of these, the runs added for the analysis of the Fermi level (methods run: r²SCAN) used 9.3 vCPU-minutes.", "A calculation may also rest on runs that weren't added for it."]}}